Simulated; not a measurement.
{"what": "The least recoil energy that knocks Br off a surface, as in sputtering and in the ion step of plasma atomic layer etching", "surface": "a rearranged form of bare monoclinic HfO₂(001), then modified (O replaced by 2 Br: 1 in the cell, or 0.9 per nm²)", "kick": "It's given to the Br atom, along the outward normal.", "series": "Other records change the material, its ending, the modifier, its coverage, the kicked atoms or the angle.", "method": "Born–Oppenheimer molecular dynamics in plane-wave PAW DFT, with r²SCAN in VASP, a cutoff of 400 eV and no dipole correction. It has Γ alone, Gaussian smearing of 0.08 eV, whose free energy it follows, and the PAW files Br, Hf_pv and O.", "search": "The kicked atoms are given one common velocity, and the rest start still, at 0 K. Velocity Verlet moves them on VASP's forces, with no thermostat and a time step that keeps each move under about 0.1 Å. As bonds stretch, the electrons are solved again from spin-polarised starts, and a lower state is taken. A trial near the threshold then goes back to about where that state became the lower. The energy that it still gains is added to the outward motion of the kicked atoms and their ligands. A trial ends once the leading atom has turned back, or has come clear, with whatever it carries, by 2.5 Å more than the covalent radii's sum and at least 4 Å, or by 0.8 Å less once it's over the whole slab and pulled by under 0.2 eV/Å. One that does neither in 1.6 ps or 700 steps, or that nears the slab's next image, counts as not leaving. One that is clear counts as leaving if it has energy to spare. That is its kinetic energy along the normal, less the binding that remains and the numerical drift of the total energy, of which a hot molecule, or one with atoms that weren't kicked, is charged only its rise's share. The binding comes from the slab and the fragment calculated apart, each neutral and as it stands. Kicks are tried until one that takes it off and one that doesn't lie within 6%. That assumes that a stronger kick never does less, which can fail where the atom runs into others or can take them with it. Where that seemed likely, a weaker kick was tried too.", "limits": "This is one site and one direction, and counts only the first flight. What leaves is taken to be neutral, and the electrons stay in their lowest state that was found. Their total spin is free to change, which a real flight may be too quick for, and would then cost more. There are no vibrations, which would spread the threshold, and no spin–orbit coupling, which would lower it for a heavy open-shell atom. It isn't the ion energy at which sputtering begins, since an ion passes on only part of its energy, and that has to be turned outwards.", "check_against_measurements": "Three thresholds in r²SCAN were checked against electron-beam damage. A threshold's largest part is the energy to free an atom, which was checked by 24 elements' cohesive energies, without zero-point or spin–orbit terms. In r²SCAN those are a mean of 0.36 eV (6%) off, and the differences between elements 0.51 eV (25%), of which 94% have the right sign. The three thresholds meet the marks that were set beforehand, and those differences miss theirs, of 20%. Neither check has a surface of this sort, so it's unchecked.", "slab": "Hf₃₂Br₂O₆₃, over 106 Å². The slab was cut from the bulk crystal, with 4 trilayers, of which the lowest is held. Its back is bare and relaxed. All that, and any count in its name, describes the surface as it was first made. A further search with nothing added, on learned potentials and then in DFT, found a rearranged form, which is the start here. Its energy against the first, in eV a cell, is -0.35 in r²SCAN+rVV10, -0.07 in RPBE and -0.15 in rev-vdW-DF2. Back bonds broken: 2 Hf–O. New ones: 2 Hf–O. A real surface needn't have this form. The modified layer is the lowest, in r²SCAN+rVV10 in our DFT code, of those that learned potentials proposed after 4,937 trial structures. A plasma leaves a layer that is less ordered, and often thicker. Its lattice is r²SCAN+rVV10's, from our DFT code. Its free atoms were relaxed in r²SCAN in VASP, to a largest force of 0.04 eV/Å.", "threshold_in_r²SCAN": {"eV": 5.92, "between_eV": [5.692, 6.005], "found": "where the spare energy vanishes, by interpolation", "the_Br_leaves_just_above_it_as": "Br", "ratio_to_the_frozen_removal_energy": 1.16}, "doubts": ["Some of these results are doubtful; see the notes after them."], "the_kicked_atoms": {"about": "In r²SCAN, before the kick. Bonds are judged by distance, up to 1.25 times the covalent radii's sum, but none is counted between a compound's cations, and only one for an H on a non-metal. Bader's charges scatter by about 0.1 e between like atoms.", "kicked_mass_Da": 79.9, "depth_of_the_Br_under_the_highest_atom_Å": 0.0, "bonds_to_the_rest_Å": {"Br–Hf": [2.53]}, "Bader_charges_e": {"the_kicked_Br": -0.62, "mean_of_the_atoms_that_hold_it": {"Hf": 2.47}}, "the_slab's_gap_on_these_k_points_eV": 3.99}, "frozen_removal_energy": {"about": "The energy to take the kicked atoms far away with every atom frozen, theirs and the slab's, as single points on the r²SCAN structure. The slab and the free atoms are each neutral, and each the lowest that a few starting spins led to. The other methods start from r²SCAN's electronic states, and only rVV10 has long-range dispersion. Nothing relaxes, so it's more than a desorption energy.", "eV": {"r²SCAN": 5.09, "r²SCAN+rVV10": 5.25, "PBEsol": 5.13, "RPBE": 4.52, "HSE06": 4.93}, "the_methods": "agree that it costs energy", "spread_eV": 0.72, "spread_%_of_r²SCAN's": 14.2, "moments_in_r²SCAN_μB": {"free Br": 1, "the slab that is left": 1.0}}, "trials_in_r²SCAN": [{"kick_eV": 5.692, "outcome": "Br comes clear, but would fall back", "after_fs": 163, "steps_calculated": 57, "highest_rise_Å": 3.73, "kinetic_energy_along_the_normal_eV": 0.8, "binding_that_remains_eV": 0.97, "spare_eV": -0.25, "gained_by_changes_of_spin_state_eV": 0.01, "drift_of_the_total_energy_%_of_the_kick": 1.5}, {"kick_eV": 6.005, "outcome": "Br leaves", "after_fs": 147, "steps_calculated": 52, "highest_rise_Å": 3.69, "kinetic_energy_along_the_normal_eV": 1.15, "binding_that_remains_eV": 0.98, "spare_eV": 0.09, "gained_by_changes_of_spin_state_eV": 0.01, "drift_of_the_total_energy_%_of_the_kick": 1.4}, {"kick_eV": 6.36, "outcome": "Br leaves", "after_fs": 137, "steps_calculated": 49, "highest_rise_Å": 3.7, "kinetic_energy_along_the_normal_eV": 1.54, "binding_that_remains_eV": 0.97, "spare_eV": 0.49, "gained_by_changes_of_spin_state_eV": 0.01, "drift_of_the_total_energy_%_of_the_kick": 1.3}, {"kick_eV": 7.43, "outcome": "Br leaves", "after_fs": 111, "steps_calculated": 42, "highest_rise_Å": 3.58, "kinetic_energy_along_the_normal_eV": 2.71, "binding_that_remains_eV": 1.1, "spare_eV": 1.52, "gained_by_changes_of_spin_state_eV": 0.03, "drift_of_the_total_energy_%_of_the_kick": 1.1}], "the_slowest_flight_that_left": {"about": "In r²SCAN, after the kick of 6.005 eV. The rise, the kinetic energy and the pull are along the normal, for the centre of mass of the kicked atoms with any ligands that hung on them, less any that have broken away. Their moment is that within the PAW spheres, which hold only part of it.", "columns": ["fs", "rise_Å", "kinetic_energy_eV", "the_cell's_potential_energy_eV", "pull_back_eV_per_Å", "moment_μB"], "rows": [[14.9, 0.55, 5.31, 0.68, 1.96, 0.0], [30.66, 1.09, 4.21, 1.7, 2.02, 0.0], [45.26, 1.53, 3.38, 2.45, 1.76, 0.0], [63.26, 2.01, 2.61, 3.16, 1.42, 0.0], [84.26, 2.5, 1.99, 3.76, 1.12, 0.0], [111.26, 3.05, 1.49, 4.29, 0.73, 0.2], [138.26, 3.54, 1.21, 4.57, 0.42, 0.29]], "hardest_pull_eV_per_Å": 2.1, "at_a_rise_of_Å": 0.82, "as_Br_comes_clear": {"angle_from_the_normal_deg": 21, "kinetic_energy_of_its_sideways_motion_eV": 0.16, "kinetic_energy_of_the_slab_eV": 0.15, "largest_move_of_an_atom_of_the_slab_Å": 0.6}}, "least_energy_of_a_particle_that_could_give_the_kick": {"about": "By the kinematics of one elastic head-on collision, from the r²SCAN threshold. They hold only for one direct hit from behind the atom, as by an electron that has crossed a thin foil, and aren't thresholds for a plasma's ions.", "an_ion_eV": {"He": 32.6, "Ne": 9.2, "Ar": 6.66, "Kr": 5.93, "Xe": 6.3}, "an_electron_keV": 183.0}, "tests_of_the_method": {"The frozen removal energy in r²SCAN on a shifted 2×2 mesh": {"eV": 5.14, "difference_eV": 0.05, "difference_%": 1.0}}, "structure": {"about": "In Å, with atoms counted from 0.", "cell": [[10.179, 0.0, 0.0], [0.0, 10.368, 0.0], [0.0, 0.0, 25.0]], "symbols": ["O", "O", "O", "O", "O", "O", "O", "O", "Hf", "Hf", "Hf", "Hf", "Hf", "Hf", "Hf", "Hf", "O", "O", "O", "O", "O", "O", "O", "O", "O", "O", "O", "O", "O", "O", "O", "O", "Hf", "Hf", "Hf", "Hf", "Hf", "Hf", "Hf", "Hf", "O", "O", "O", "O", "O", "O", "O", "O", "O", "O", "O", "O", "O", "O", "O", "O", "Hf", "Hf", "Hf", "Hf", "Hf", "Hf", "Hf", "Hf", "O", "O", "O", "O", "O", "O", "O", "O", "O", "O", "O", "O", "O", "O", "O", "O", "Hf", "Hf", "Hf", "Hf", "Hf", "Hf", "Hf", "Hf", "O", "O", "O", "O", "O", "O", "O", "Br", "Br"], "positions": [[4.043, 3.686, 2.0], [4.043, 8.87, 2.0], [9.132, 3.686, 2.0], [9.132, 8.87, 2.0], [1.29, 1.035, 2.263], [1.29, 6.219, 2.263], [6.38, 1.035, 2.263], [6.38, 6.219, 2.263], [2.806, 4.949, 2.895], [2.806, 10.134, 2.895], [7.896, 4.949, 2.895], [7.896, 10.134, 2.895], [0.106, 2.399, 3.099], [0.106, 7.583, 3.099], [5.196, 2.399, 3.099], [5.196, 7.583, 3.099], [1.55, 3.67, 3.667], [1.55, 8.854, 3.667], [6.64, 3.67, 3.667], [6.64, 8.854, 3.667], [3.633, 1.3, 3.998], [3.633, 6.484, 3.998], [8.723, 1.3, 3.998], [8.723, 6.484, 3.998], [3.915, 3.975, 4.6], [3.916, 9.165, 4.591], [9.013, 3.978, 4.556], [8.999, 9.156, 4.594], [0.862, 1.608, 4.975], [0.867, 6.791, 4.993], [5.954, 1.603, 4.979], [5.955, 6.785, 5.0], [2.465, 2.801, 5.464], [2.464, 7.996, 5.458], [7.566, 2.802, 5.438], [7.542, 8.008, 5.476], [4.733, 0.252, 5.811], [4.747, 5.415, 5.832], [9.841, 0.235, 5.807], [9.832, 5.413, 5.805], [1.241, 4.183, 6.28], [1.228, 9.35, 6.286], [6.301, 4.14, 6.309], [6.299, 9.368, 6.298], [3.172, 1.277, 6.679], [3.188, 6.492, 6.725], [8.285, 1.294, 6.682], [8.264, 6.479, 6.736], [3.607, 3.851, 7.211], [3.562, 9.01, 7.187], [8.702, 3.838, 7.076], [8.631, 9.001, 7.195], [0.492, 1.012, 7.605], [0.415, 6.155, 7.669], [5.568, 1.061, 7.65], [5.529, 6.183, 7.677], [2.046, 4.949, 8.091], [2.047, 10.144, 8.069], [7.178, 4.934, 8.062], [7.134, 10.141, 8.083], [4.464, 2.485, 8.514], [4.277, 7.544, 8.472], [9.488, 2.45, 8.41], [9.355, 7.51, 8.507], [0.947, 3.537, 8.935], [0.694, 8.849, 8.914], [5.987, 3.676, 9.052], [5.776, 8.873, 8.952], [2.924, 1.312, 9.288], [2.717, 6.468, 9.34], [8.014, 1.268, 9.274], [7.749, 6.424, 9.39], [3.223, 3.955, 9.925], [3.068, 9.13, 9.848], [8.467, 3.88, 9.637], [8.152, 9.095, 9.839], [5.289, 1.654, 10.361], [5.076, 6.751, 10.385], [0.23, 1.53, 10.236], [-0.053, 6.754, 10.321], [1.887, 2.528, 10.683], [1.412, 8.046, 10.761], [7.067, 2.661, 10.745], [6.562, 8.066, 10.805], [4.096, 0.182, 10.943], [3.64, 5.64, 11.125], [9.165, 0.157, 10.92], [8.574, 5.513, 11.131], [5.468, 9.386, 11.737], [2.774, 1.249, 11.887], [7.957, 1.29, 11.894], [7.73, 7.044, 11.986], [7.28, 4.23, 11.855], [0.363, -1.001, 11.722], [2.531, 6.951, 11.963], [0.556, 4.212, 12.361], [4.279, 4.128, 13.055]], "held_atoms": [0, 1, 2, 3, 4, 5, 6, 7, 8, 9, 10, 11, 12, 13, 14, 15, 16, 17, 18, 19, 20, 21, 22, 23], "kicked_atoms": [96], "direction_of_the_kick": [0, 0, 1], "moves_of_over_0.2_Å_by_the_end_of_the_trial_at_6.005_eV": {"O 72": [0.14, -0.1, 0.57], "Hf 85": [0.09, 0.0, 0.25], "O 92": [-0.28, 0.13, -0.17], "Br 96": [-0.3, 0.6, 3.69]}}, "notes_on_the_results": {"doubts": ["At 5.692 eV much binding remained where the trajectory stopped, 0.97 eV (17% of the kick). That usually means that the fragment still shares charge with the slab, which r²SCAN exaggerates. Any further loss to the slab is neglected.", "At 6.005 eV much binding remained where the trajectory stopped, 0.98 eV (16% of the kick). That usually means that the fragment still shares charge with the slab, which r²SCAN exaggerates. Any further loss to the slab is neglected."]}, "run_times": ["r²SCAN relaxation in VASP (97 atoms): 1,627 s on 16 vCPUs (AMD EPYC).", "single point in VASP (r²SCAN), 8 runs (96 to 97 atoms): 102 to 1,266 s each on 16 vCPUs (AMD EPYC, Intel Xeon).", "single points of a free atom or molecule in VASP, in several spin states (r²SCAN) (1 atoms): 54 s on 16 vCPUs (AMD EPYC).", "a leg of a r²SCAN trajectory in VASP, 8 runs (97 atoms): 1,142 to 5,100 s each on 16 vCPUs (AMD EPYC, Intel Xeon).", "single points in VASP (r²SCAN, r²SCAN+rVV10, PBEsol, RPBE), 2 runs (96 to 97 atoms): 213 to 684 s each on 16 vCPUs (AMD EPYC, Intel Xeon).", "single points of a free atom or molecule in VASP, in several spin states (r²SCAN, r²SCAN+rVV10, PBEsol, RPBE) (1 atoms): 83 s on 16 vCPUs (AMD EPYC).", "r²SCAN single point in VASP, with Bader's charges by critic2 (97 atoms): 187 s on 16 vCPUs (AMD EPYC).", "single points in VASP (r²SCAN, HSE06), 2 runs (96 to 97 atoms): 723 to 1,692 s each on 16 vCPUs (AMD EPYC, Intel Xeon).", "single points of a free atom or molecule in VASP, in several spin states (r²SCAN, HSE06) (1 atoms): 62 s on 16 vCPUs (Intel Xeon)."]}